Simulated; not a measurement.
{"formula": "Bi4O4Se3", "space_group": "Amm2", "property": "band gap", "method": {"name": "HSE06, without phonons or spin–orbit coupling, but for the values that name the coupling", "program": "dft", "known_error": "In our tests on 56 compounds of Tl, Pb or Bi, HSE06 without spin–orbit coupling missed the measured gap by 0.5 eV on average, and was usually too wide."}, "notes": ["HSE06's band edges were sought on its k-mesh, at points where the ground state's bands lie at or near their edges, and where its own levels pointed to a narrower gap. So a place that symmetry doesn't fix is usually taken from those bands, and is only rough.", "The change that spin–orbit coupling makes to the gap is from HSE06 made self-consistent with it.", "The gap with the coupling is the one to compare with measurement.", "In our tests on 16 gaps under 4 eV, HSE06 with the coupling was 0.2 eV narrower than measured on average, and it can be 1 eV narrower in an ionic crystal.", "Coordinates of k are in the reciprocal axes of the conventional cell.", "The remaining notes are on the crystal's structure and ground state.", "The ground state's two gaps alone don't show whether spin–orbit coupling has inverted the bands."], "values": {"band_gap_eV": 1.23, "gap_type": "indirect", "valence_top_at": "zone-boundary point k = (0.5, 0, 1)", "conduction_bottom_at": "Γ", "least_direct_gap_eV": 1.59, "least_direct_gap_at": "near k = (0.28, 0, 0)", "band_gap_with_spin_orbit_eV": 0.69, "least_direct_gap_with_spin_orbit_eV": 0.82}, "structure": {"cell": {"a": 8.379, "b": 3.923, "c": 13.283}, "sites": [["Bi", "2a", 0, 0, 0], ["Bi", "2b", 0.5, 0, 0.0165], ["Bi", "4c", 0.2324, 0, 0.6879], ["O", "2a", 0, 0, 0.5824], ["O", "2b", 0.5, 0, 0.612], ["O", "4c", 0.2402, 0, 0.0848], ["Se", "2a", 0, 0, 0.2968], ["Se", "4c", 0.3542, 0, 0.3516]], "relaxed_in": "r²SCAN", "starting_structure": "a calculated one, made by putting other elements into a structure from the Materials Project or the Crystallography Open Database and relaxing it with the learned potential PET-OMat"}, "ground_state": {"method": "r²SCAN", "program": "dft", "energy_above_hull_meV_per_atom": 49, "band_gap_eV": 0.91, "band_gap_with_spin_orbit_eV": 0.38, "magnetic_order": "none"}, "run_times": {"this_property": ["HSE06 single point with band energies, 2 runs (11 atoms): 80 s (45 k-points, bands at 7 k-points) and 4.2 min (80 k-points, bands at 5 k-points) on 16 vCPUs.", "HSE06+SOC single point with band energies (11 atoms, 45 k-points, bands at 3 k-points): 4.1 min on 32 vCPUs (AMD EPYC).", "Together these used 3.6 vCPU-hours."]}}